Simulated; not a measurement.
{"formula": "VPt2", "space_group": "Immm", "property": "surface energy and work function", "of": {"face": "(1 1 0)", "termination": "VPt2, with VPt2 at 2.22 Å beneath it as cut"}, "method": {"name": "r²SCAN on a slab", "program": "dft", "known_error": "In our r²SCAN tests on four faces of Fe and Ni, work functions were 0.25 to 1.0 eV too low, and Fe's mean surface energy matched measurement; other magnets' are untested."}, "notes": ["The slab was started in the crystal's magnetic order, and no other was tried at the face.", "The surface stress is rough: in our test on one face of a metal, it went from 0.8 to 1.9 N/m with the mesh and the thickness.", "The moments are sizes, for each element's outermost atoms, however deep those lie. Each is within a sphere whose radius is about 0.4 of its atom's shortest bond, so a change in that bond at the face changes the value by that alone.", "The cut breaks 20.4 Pt–Pt (2.73 to 2.78 Å), 20.4 V–Pt (2.71 Å) and 5.1 V–V (2.73 Å) bonds per nm², for the two new faces together.", "The slab is bare and stoichiometric. A learned potential (PET-OMat) chose its cut and starting positions, from which r²SCAN relaxed it. A reconstruction may have been missed, and no other thickness was tried.", "The values leave out spin–orbit coupling."], "caution": "The crystal's structure or ground state is in some doubt; see the notes after the results.", "values": {"surface_energy_J_per_m2": 2.06, "work_function_eV": 5.01, "tensile_surface_stress_averaged_over_directions_N_per_m": 2.3, "outer_atoms_move_out_from_slab_middle_A": {"Pt": -0.02, "V": -0.05}, "moment_within_spheres_of_topmost_atoms_μB": {"V": 1.68}, "their_moment_within_spheres_in_the_crystal_μB": {"V": 1.1}}, "structure": {"cell": {"a": 2.728, "b": 3.827, "c": 8.36}, "sites": [["V", "2a", 0, 0, 0], ["Pt", "4i", 0, 0, 0.3382]], "relaxed_in": "r²SCAN", "starting_structure": "a measured one from the Crystallography Open Database", "slab": {"atoms": 18, "thickness_A": 13.3, "surface_cell": {"a": 4.69, "b": 4.79, "gamma": 119.3}}}, "ground_state": {"method": "r²SCAN", "program": "dft", "energy_above_hull_meV_per_atom": 0, "magnetic_order": "antiferromagnetic"}, "notes_on_the_results": {"notes": ["The remaining notes are on the crystal's structure and ground state.", "Only some starts reach its moments, and DFT often gives such a metal moments that the real one lacks, so this one's may not be real."]}, "run_times": {"this_property": ["The learned potential PET-OMat, first guess at the structure, which DFT may not use (6 atoms): 11 s on 4 vCPUs (AMD EPYC).", "The learned potential PET-OMat, screening and relaxations of candidate slabs, 3 runs (at most 96 atoms): from 24 s (1 face) to 79 s (13 faces) on 16 vCPUs (AMD EPYC), summing to 2.2 min.", "r²SCAN relaxation in a fixed cell, 3 runs (18 atoms, spin-polarised, cell with vacuum): from 2.4 min to 3.9 min (both of those: 64 k-points, 4 steps) on 16 vCPUs, summing to 9.7 min.", "r²SCAN single point, 6 runs (spin-polarised): from 57 s (6 atoms, 2,160 k-points) to 3.5 min (18 atoms, 144 k-points, cell with vacuum) on 16 vCPUs, summing to 14 min.", "Together these used 6.8 vCPU-hours.", "These runs were for 3 cuts of its faces together."]}}